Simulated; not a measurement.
{"formula": "AgCu2PSe4", "space_group": "I-42m", "property": "electronic permittivity and Born charges", "method": {"name": "HSE06 perturbation theory, with the ions held, on the structure from r²SCAN", "program": "dft", "known_error": "In our tests of HSE06 on 19 crystals without moments, the electronic permittivity was typically 2% from the measured one, and at worst 35% too low."}, "notes": ["The structure's stability wasn't tested in HSE06.", "The remaining notes are on the crystal's structure and ground state.", "r²SCAN puts Cu's and Ag's filled d levels too high, so such a compound's gap is typically 0.6 to 1.1 eV too narrow, and can close."], "caution": "Some of these results are doubtful; see the notes after them.", "structure": {"cell": {"a": 5.789, "c": 10.385}, "sites": [["Ag", "2a", 0, 0, 0], ["Cu", "4d", 0, 0.5, 0.25], ["P", "2b", 0, 0, 0.5], ["Se", "8i", 0.2215, 0.2215, 0.3693]], "relaxed_in": "r²SCAN", "starting_structure": "a calculated one from the Alexandria database"}, "values": {"electronic_permittivity": null, "refractive_index": null, "principal_refractive_indices": null, "birefringence": null, "reflectance_below_the_gap": null, "electronic_polarisability_Å3_per_formula_unit": null, "electronic_permittivity_tensor": null, "born_charges_e": null}, "ground_state": {"method": "r²SCAN", "program": "dft", "energy_above_hull_meV_per_atom": 0, "magnetic_order": "none"}, "notes_on_the_results": {"notes": ["The numbers that follow are only as calculated, and are too unsure to count as results. The response to a field didn't converge with the k-points of our usual mesh, and no finer one was run.", "Electronic permittivity ε∞, with the ions held: 8.20 in the plane of a and b and 8.49 along c, with a mean of 8.30. Well below the gap and above the vibrations, the mean gives a refractive index of 2.880, and the birefringence is 0.050, with the higher index for a field along c.", "Born charges in e, as means over directions: Ag +1.19 (principal values +0.82, +1.38 and +1.38), Cu +0.95, P +2.12 (principal values +1.98, +1.98 and +2.40), Se −1.30 (principal values −1.76, −1.17 and −0.98).", "Where the gap without exact exchange is narrow or closed, as it is here, HSE06's electronic permittivity can be far off."]}, "run_times": {"this_property": ["HSE06 single point (8 atoms, 75 k-points): 43 s on 16 vCPUs (Intel Xeon).", "HSE06 DFPT permittivity and Born charges with their ground state (8 atoms, 75 k-points): 11 min on 16 vCPUs (AMD EPYC).", "Together these used 3.1 vCPU-hours."]}}